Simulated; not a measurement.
{"formula": "LuFe2O4", "space_group": "R-3m", "property": "sound speeds, the Debye temperature, and rough estimates of the thermal conductivity", "method": {"name": "Christoffel's equation for sound, starting from the crystal as relaxed in r²SCAN", "program": "VASP 6.6.1", "in_general": "The elastic constants, from strained cells in the ground state's own method, give the speeds and the Debye temperature. Cahill's model gives the conductivity of a glass, and Slack's formula a rough one for the crystal, with no scattering calculated and the anharmonicity guessed from Poisson's ratio. In our test on 51 measured crystals, with r²SCAN's elastic constants, Slack's was typically off by a factor of 2.6, either way. The ground state's own program gives the stresses. Our own scripts fit the elastic constants to them, and apply the published formulas.", "caveats": ["The ground state's runs didn't search the filling of the open d or f shell, so a state of lower energy, perhaps with a gap, may have been missed."]}, "values": {"longitudinal_sound_speed_of_a_polycrystal_in_km/s": null, "shear_sound_speed_of_a_polycrystal_in_km/s": null, "Debye_mean_of_the_sound_speeds_in_km/s": null, "highest_sound_speed_in_any_direction_in_km/s": null, "lowest_sound_speed_in_any_direction_in_km/s": null, "acoustic_impedance_of_a_polycrystal_in_MRayl": null, "Debye_temperature_from_the_elastic_constants_in_K": null, "least_lattice_thermal_conductivity_at_300_K_by_Cahill's_model_in_W/(m_K)": null, "lattice_thermal_conductivity_at_300_K_by_Slack's_formula_in_W/(m_K)": null}, "structure": {"cell": {"a": 3.427, "c": 24.921}, "sites": [["Lu", "3a", 0, 0, 0], ["Fe", "6c", 0, 0, 0.2125], ["O", "6c", 0, 0, 0.1273], ["O", "6c", 0, 0, 0.2914]], "relaxed_in": "r²SCAN", "starting_structure": "a calculated one from the Materials Project"}, "notes_on_the_results": {"notes": ["Sound, from the elastic constants by VASP's r²SCAN: not settled, since a strained cell's calculation failed."]}, "run_times": {"this_calculation": ["The learned potential PET-OMat, finite-difference Hessian to precondition DFT's relaxation (14 atoms): 12 s on 4 vCPUs (Intel Xeon).", "VASP, r²SCAN relaxation in a fixed cell for the elastic constants, unfinished (14 atoms, 1,568 k-points, spin-polarised): 5.0 h on 32 vCPUs (AMD EPYC).", "Together these used 160 vCPU-hours."]}}